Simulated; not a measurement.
{"formula": "InSbO4", "space_group": "I4_1md", "property": "relaxed structure and formation energy", "method": {"name": "r²SCAN", "program": "dft", "known_error": "On oxides and halides in our tests, it missed measured formation enthalpies by 0.07 eV per atom and volumes by 1% on average. Its competing phases and elements may have used any of our builds. Put on one zero, their energies agreed within 0.13 meV per atom in nine of ten, but about one magnetic run in fifty ended in another state."}, "notes": ["A learned potential took the relaxation's first steps, and DFT finished it. No distortion of lower symmetry was looked for, except any that an order of spins or orbitals brings, so the crystal may be unstable against one.", "The values with spin–orbit coupling rest on a further run, with no atom moved. All the others leave it out.", "The hull is built from a list of measured and predicted phases of these elements, in the same method. Most of those were relaxed by a learned potential and then loosely by DFT, which in a few left the potential's cell as it was.", "A label such as O1 counts that element's sites, in the structure's order.", "The gap of an oxide of Zn, Cd, In or tetravalent Sn in r²SCAN is often half the real one."], "values": {"formation_energy_eV_per_atom": -1.684, "energy_above_hull_meV_per_atom": 39, "cohesive_energy_eV_per_atom": 4.4, "band_gap_eV": 1.15, "gap_is_direct": true, "least_direct_gap_eV": 1.15, "density_g_per_cm3": 6.78, "volume_Å3_per_atom": 12.27, "magnetic_order": "none", "formation_energy_with_spin_orbit_eV_per_atom": -1.676, "band_gap_with_spin_orbit_eV": 1.15, "least_direct_gap_with_spin_orbit_eV": 1.15, "dimensions_of_bonding": 3, "is_polar": true, "nearest_neighbours_Å": {"Sb–O": 1.94, "In–O": 2.08}, "neighbours": {"In": "6 O (2 at 2.08, 2 at 2.15 and 2 at 2.20 Å) [InO₆ octahedron, angles 73 to 107°]", "Sb": "6 O (2 at 1.94, 2 at 2.02 and 2 at 2.07 Å) [SbO₆ octahedron, angles 80 to 98°]", "O1": "1 Sb at 1.94 Å and 2 In at 2.08 and 2.15 Å", "O2": "2 Sb at 2.02 and 2.07 Å and 1 In at 2.20 Å"}, "shortest_distances_of_other_pairs_Å": {"In–Sb": 3.15, "In–In": 3.74, "Sb–Sb": 3.74}, "lowest_mixture_of_other_formulas": [{"formula": "In11Sb3O24", "space_group": "P1", "share_of_atoms": 0.576, "formation_energy_eV_per_atom": -1.772, "structure_is_from": "the Materials Project"}, {"formula": "Sb2O5", "space_group": "C2/c", "share_of_atoms": 0.424, "formation_energy_eV_per_atom": -1.415}], "energy_above_that_mixture_meV_per_atom": -63}, "measured": ["Measured on InSbO4 (tetragonal, P42/mnm): density 6.89 g/cm³ (calculated from lattice parameters).", "Measured on InSbO4 (monoclinic): density 6.89 g/cm³."], "structure": {"cell": {"a": 6.745, "c": 6.471}, "sites": [["In", "4a", 0, 0, 0], ["Sb", "4a", 0, 0, 0.4865], ["O", "8b", 0, 0.1925, 0.2645], ["O", "8b", 0, 0.1928, 0.7264]], "relaxed_in": "r²SCAN", "before_relaxation": {"source": "a calculated one from the Open Quantum Materials Database", "space_group": "I4_1md", "cell": {"a": 6.747, "c": 6.509}, "sites": [["In", "4a", 0, 0, 0], ["Sb", "4a", 0, 0, 0.4863], ["O", "8b", 0, 0.193, 0.2634], ["O", "8b", 0, 0.193, 0.7276]]}}, "notes_on_the_results": {"notes": ["Through its 6 O, In shares edges with 2 Sb, and corners with 4 In (In–O–In 125°) and 4 Sb. Through its 6 O, Sb shares edges with 2 In, and corners with 4 In and 4 Sb (Sb–O–Sb 132°).", "The formation energy is relative to tetragonal In, rhombohedral Sb and O₂ molecules.", "The crystal lies 39 meV per atom above another structure of this formula, one from Alexandria in space group P2_1/c. That structure has a formation energy of −1.723 eV per atom and 12.2 Å³ per atom, and is listed with 12 atoms in its primitive cell. On its own mesh of k-points, that structure's gap is 1.7 eV in r²SCAN.", "No moments survive from a start with parallel spins.", "The band gap is direct, at Γ."]}, "run_times": {"relaxation_and_ground_state": ["The learned potential PET-MAD, first guess at the structure, which DFT may not use (12 atoms): 13 s on 4 vCPUs (Intel Xeon).", "r²SCAN single point, 3 runs (12 atoms): from 4 s (45 k-points) to 7 s (256 k-points) on 4 vCPUs (AMD EPYC), summing to 18 s.", "r²SCAN relaxation (12 atoms, 4×4×4 k-mesh, 5 steps): 6 s on 4 vCPUs (AMD EPYC).", "r²SCAN single point with band energies, 2 runs (12 atoms, 4×4×4 k-mesh): 4 s (bands at 3 k-points) and 9 s (bands at 60 k-points) on 4 vCPUs (AMD EPYC).", "r²SCAN+SOC single point with band energies (12 atoms, 45 k-points, bands at 7 k-points): 9 s on 4 vCPUs (AMD EPYC).", "Together these used 3.9 vCPU-minutes."]}}